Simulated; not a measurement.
{"formula": "OsSbSe", "space_group": "P2_1/c", "property": "Seebeck coefficient against doping and temperature", "of": {"carriers": "holes"}, "method": {"name": "Boltzmann equation at a constant relaxation time, on HSE06's bands with spin–orbit coupling, as our own script fitted them to its levels and r²SCAN's", "program": "The DFT code and BoltzTraP2 26.3.1", "known_error": "In our only tests with gaps over 1 eV in r²SCAN, on three oxides and TiCoSb, whose gaps reach 2.2 eV, it fell short of all 14 measured coefficients, typically by a third."}, "notes": ["BoltzTraP2 interpolated the bands from 358 k-points that symmetry leaves distinct, and misses further points near the edges by about 1 meV.", "Each mass is that of one parabolic band with as many holes and the same conductivity or Seebeck coefficient.", "The values without an axis are for grains of all orientations side by side. In so low a symmetry the axes are the conductivity's principal ones, which are found anew at each doping and temperature.", "While one sign of carrier conducts, the coefficient depends on how the relaxation time changes with energy, and not on its length. The second set of values has scattering in proportion to the density of states, which in doped crystals missed measurements by more, nearly always falling short, and sometimes had the wrong sign.", "The highest power factor is sought among the dopings of 10¹⁷ to 10²¹ per cm³ that give the coefficient the carriers' own sign, and leave the Fermi level within 0.5 eV of the gap.", "Doping only moves the Fermi level in the static crystal's bands, which is crude at 10²¹ per cm³. Phonon drag and polarons are left out, and whether the crystal can be so doped or so heated isn't calculated.", "The remaining notes are on the crystal's structure and ground state.", "The gap in r²SCAN is typically 20 to 30% too narrow, by our tests.", "With spin–orbit coupling a gap in r²SCAN is usually too narrow, so it needn't be nearer the real one than the gap without."], "caution": "Some of these results are doubtful; see the notes after them.", "structure": {"cell": {"a": 6.414, "b": 6.338, "c": 6.454, "beta": 112.8}, "sites": [["Os", "4e", 0.2131, 0.0053, 0.2001], ["Sb", "4e", 0.3553, 0.635, 0.121], ["Se", "4e", 0.1502, 0.1331, 0.8175]], "relaxed_in": "r²SCAN", "starting_structure": "a calculated one from the Materials Project"}, "values": {"net_doping_per_cm3": [1e+18, 1e+19, 1e+20, 1e+21], "seebeck_coefficient_microvolt_per_K": {"300 K": [610, 415, 242, 97], "600 K": [730, 531, 336, 152], "900 K": [773, 576, 378, 184]}, "seebeck_coefficient_with_scattering_by_density_of_states_microvolt_per_K": {"300 K": [464, 269, 102, 45], "600 K": [613, 416, 226, 83], "900 K": [690, 493, 298, 124]}, "seebeck_coefficient_by_axis_microvolt_per_K": {"best conducting": {"300 K": [597, 403, 232, 97], "600 K": [729, 531, 336, 157], "900 K": [778, 580, 383, 191]}, "second": {"300 K": [616, 421, 243, 88], "600 K": [720, 522, 326, 139], "900 K": [761, 564, 366, 172]}, "third": {"300 K": [635, 441, 270, 115], "600 K": [750, 552, 355, 164], "900 K": [784, 587, 389, 191]}}, "conductivity_over_relaxation_time_1e18_per_ohm_m_s": {"300 K": [0.026, 0.26, 2.4, 19], "600 K": [0.018, 0.18, 1.8, 15], "900 K": [0.014, 0.14, 1.4, 12]}, "conductivity_over_relaxation_time_by_axis_1e18_per_ohm_m_s": {"best conducting": {"300 K": [0.037, 0.37, 3.4, 25], "600 K": [0.025, 0.25, 2.4, 21], "900 K": [0.019, 0.19, 1.9, 17]}, "second": {"300 K": [0.029, 0.29, 2.8, 21], "600 K": [0.02, 0.2, 2.0, 16], "900 K": [0.015, 0.15, 1.4, 12]}, "third": {"300 K": [0.011, 0.11, 1.1, 11], "600 K": [0.0097, 0.097, 0.97, 9.0], "900 K": [0.008, 0.08, 0.79, 7.3]}}, "undoped_seebeck_coefficient_microvolt_per_K": {"900 K": 144}, "undoped_seebeck_coefficient_with_scattering_by_density_of_states_microvolt_per_K": {"900 K": 405}, "undoped_seebeck_coefficient_by_axis_microvolt_per_K": {"best conducting": {"900 K": 287}, "second": {"900 K": 35}, "third": {"900 K": 58}}, "undoped_conductivity_over_relaxation_time_1e18_per_ohm_m_s": {"900 K": 0.00062}, "undoped_conductivity_over_relaxation_time_by_axis_1e18_per_ohm_m_s": {"best conducting": {"900 K": 0.00077}, "second": {"900 K": 0.0007}, "third": {"900 K": 0.00039}}, "undoped_carriers_of_each_sign_per_cm3": {"900 K": 2.6e+16}, "fermi_level_below_the_valence_band_top_eV": {"300 K": [-0.1, -0.04, 0.03, 0.12], "600 K": [-0.29, -0.17, -0.05, 0.09], "900 K": [-0.51, -0.33, -0.15, 0.04]}, "conductivity_mass_in_electron_masses": {"300 K": [1.1, 1.1, 1.2, 1.5], "600 K": [1.5, 1.5, 1.6, 1.8], "900 K": [2.0, 2.0, 2.1, 2.3]}, "seebeck_mass_in_electron_masses": {"300 K": [2.5, 2.5, 2.9, 3.5], "600 K": [3.1, 3.1, 3.1, 3.1], "900 K": [2.9, 2.9, 2.9, 2.8]}, "highest_power_factor_over_relaxation_time_1e10_W_per_m_K2_s": {"300 K": 21, "600 K": 36, "900 K": 42}, "doping_at_that_power_factor_per_cm3": {"300 K": 5e+20, "600 K": 7e+20, "900 K": 1e+21}, "seebeck_coefficient_at_that_power_factor_microvolt_per_K": {"300 K": 142, "600 K": 176, "900 K": 188}, "gap_of_these_bands_eV": 1.63}, "ground_state": {"method": "r²SCAN", "program": "dft", "energy_above_hull_meV_per_atom": 0, "magnetic_order": "none"}, "notes_on_the_results": {"notes": ["The bands are r²SCAN's, corrected by a fit to HSE06's own levels at 39 k-points. Near the edges the fit misses a point that is left out of it by about 7 meV, on average.", "The bands have a gap of 1.63 eV, against a gap of 1.12 eV in r²SCAN with spin–orbit coupling.", "Within 0.3 eV of their top, the valence bands have maxima at the zone-boundary point k = (0, 0.5, 0.5) (one valley), at a point near k = (0.47, 0, −0.25) (2 valleys, 0.06 eV lower), at the zone-boundary point k = (0.5, 0, 0) (one valley, 0.08 eV lower), at the zone-boundary point k = (0, 0.5, 0) (one valley, 0.16 eV lower) and further off at other points. Here k is in the reciprocal axes of the conventional cell. Valleys with a barrier of under 15 meV between them count as one.", "The undoped values hang on the gap, and the coefficient above all on the assumption that electrons and holes have the same relaxation time. At 900 K they hold only for a perfect crystal, since a real one's defects can outnumber so few carriers. At 900 K the coefficient can be tens of μV/K off, since the sums count no state over 18 kT from the Fermi level. At 300 and 600 K the gap is too wide for the sums to give them."]}, "run_times": {"this_property": ["r²SCAN+SOC single point with band energies, 9 runs (12 atoms, 40 k-points): from 20 s (bands at 9 k-points) to 53 s (bands at 74 k-points) on 16 vCPUs (Intel Xeon), summing to 6.0 min.", "Gaussian-process model of a hybrid's correction to the bands, 3 runs: 1 to 2 s each on 4 vCPUs (AMD EPYC), summing to 5 s.", "HSE06+SOC single point with band energies, 4 runs (12 atoms, 20 k-points, light settings): from 1.9 min (bands at 9 k-points) to 2.4 min (bands at 6 k-points) on 32 vCPUs (Intel Xeon), summing to 8.2 min.", "BoltzTraP2, band interpolation and Boltzmann transport (12 atoms, 12 bands, 358 irreducible k-points): 8 s on 4 vCPUs (AMD EPYC).", "BoltzTraP2, band interpolation and search for valleys (12 atoms, 12 bands, 358 irreducible k-points): 5 s on 4 vCPUs (AMD EPYC).", "Together these used 6.0 vCPU-hours."]}}